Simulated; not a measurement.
{"formula": "Ba2Y(CO3)2F3", "space_group": "Pbcn", "property": "effective masses", "method": {"name": "r²SCAN without spin–orbit coupling or phonons, as the bare bands' conductivity masses, averaged over each edge's carriers at 300 K", "program": "The DFT code and BoltzTraP2 26.3.1"}, "notes": ["A carrier's mass is the harmonic mean over directions.", "The distance to the next band is the least at one k-point, among the states within 0.1 eV of the edge.", "Values are capped at 50 mₑ. A heavier mass is only rough, and the interpolation's noise can make it far too light.", "Coordinates of k are in the reciprocal axes of the conventional cell.", "The remaining notes are on the crystal's structure and ground state.", "The gap in r²SCAN is typically 20 to 30% too narrow, by our tests."], "caution": "Some of these results are doubtful; see the notes after them.", "structure": {"cell": {"a": 9.467, "b": 6.96, "c": 11.805}, "sites": [["Ba", "8d", 0.1203, 0.2382, 0.0711], ["Y", "4c", 0, 0.7726, 0.25], ["C", "8d", 0.1943, 0.4795, 0.3204], ["O", "8d", 0.0894, 0.4797, 0.8862], ["O", "8d", 0.1876, 0.4562, 0.7176], ["O", "8d", 0.202, 0.1197, 0.8552], ["F", "4c", 0, 0.1003, 0.25], ["F", "8d", 0.0941, 0.1504, 0.578]], "relaxed_in": "r²SCAN", "starting_structure": "a measured one from the Crystallography Open Database"}, "values": {"electron_mass_mₑ": 4.0, "electron_masses_by_direction_mₑ": {"along c": 2.0, "along b": 5.2, "along a": 17}, "electron_density_of_states_mass_mₑ": 5.8, "effective_density_of_conduction_states_at_300_K_per_cm3": 3.5e+20, "conduction_bottom_at": "near k = (0, 0.41, 0)", "distance_to_the_next_conduction_band_eV": 0.0, "hole_mass_mₑ": 23, "hole_masses_by_direction_mₑ": {"along a": 13, "along c": 21, "along b": "over 50"}, "hole_density_of_states_mass_mₑ": 27, "effective_density_of_valence_states_at_300_K_per_cm3": 3.5e+21, "valence_top_at": "near k = (0.42, 0, 0)", "distance_to_the_next_valence_band_eV": 0.0}, "ground_state": {"method": "r²SCAN", "program": "dft", "energy_above_hull_meV_per_atom": 0, "magnetic_order": "none"}, "notes_on_the_results": {"notes": ["Holes, whose edge lies at a point near k = (0.42, 0, 0): 13.0 mₑ along a, 21.4 along c and 160 along b, with a harmonic mean of 23.1. Their density-of-states mass, with all bands and valleys, is 26.8 mₑ. At the edge's own wavevector, the next band lies 0.01 eV lower. Among the states within 0.1 eV of the edge, that vertical distance falls to zero.", "The interpolation failed our checks on a uniform k-mesh of 72 points, so these masses are from one of 200, with any finer points near the band edges."], "on_the_method": {"known_error": "We have no test on bands as narrow as its electrons' and holes', whose masses depend strongly on the functional, and whose real carriers often hop as small polarons."}}, "run_times": {"this_property": ["r²SCAN single point with band energies, 14 runs (56 atoms, 12 k-points): from 18 s (bands at 12 k-points) to 3.4 min (bands at 320 k-points) on 16 vCPUs (AMD EPYC), summing to 29 min.", "r²SCAN single point with band energies, 2 runs (56 atoms, 12 k-points, bands at 1 k-point): 26 to 29 s each on 4 vCPUs (AMD EPYC).", "BoltzTraP2, band interpolation and Boltzmann transport (56 atoms, 16 bands, 314 irreducible k-points): 9 s on 4 vCPUs (AMD EPYC).", "BoltzTraP2, band interpolation and Boltzmann transport (56 atoms, 16 bands, 1,741 irreducible k-points): 37 s on 32 vCPUs (Intel Xeon).", "Together these used 8.0 vCPU-hours."]}}